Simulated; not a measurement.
{"formula": "BaEuH2Br2", "space_group": "P4mm", "property": "magnetic ground state among collinear orders", "method": {"name": "r²SCAN", "program": "dft", "known_error": "On compounds whose moments are Eu's in our tests, it told rightly whether a magnet has a net moment or is an antiferromagnet in 40 of 65, gave a net moment to 25 of the 51 antiferromagnets, and gave moments to all 6 that have no magnetic order. Its competing phases and elements may have used any of our builds. Put on one zero, their energies agreed within 0.13 meV per atom in nine of ten, but about one magnetic run in fifty ended in another state."}, "notes": ["The moments are spins alone, and a site's is that within a sphere whose radius is about 0.4 of its atom's shortest bond.", "r²SCAN can make the volume of a compound of divalent Eu 5% too small.", "r²SCAN puts europium's filled 4f states too high, so the real gap may be much wider than r²SCAN's."], "caution": "Some of these results are doubtful; see the notes after them.", "structure": {"cell": {"a": 4.352, "c": 7.342}, "sites": [["Ba", "1a", 0, 0, 0], ["Eu", "1b", 0.5, 0.5, 0.3827], ["H", "2c", 0.5, 0, 0.2039], ["Br", "1a", 0, 0, 0.5275], ["Br", "1b", 0.5, 0.5, 0.8314]], "relaxed_in": "r²SCAN", "starting_structure": "a calculated one from the Open Quantum Materials Database"}, "values": {"magnetic_order": "antiferromagnetic", "kind_of_order_is_decided_in_this_method": false, "net_moment_μB_per_formula_unit": 0.0, "site_moments_μB": {"Eu": [6.78, -6.78]}, "list_of_orders": [{"order": "the ground state's order (spins opposed in all of the Eu–Eu pairs at 4.35 Å, none at 6.15 Å and none at 7.34 Å)", "energy_meV_per_magnetic_atom": -0.9}, {"order": "spins opposed in all of the Eu–Eu pairs at 4.35 Å, none at 6.15 Å and all at 7.34 Å", "energy_meV_per_magnetic_atom": -0.4}, {"order": "spins opposed in half of the Eu–Eu pairs at 4.35 Å, all at 6.15 Å and none at 7.34 Å", "energy_meV_per_magnetic_atom": -0.1}, {"order": "parallel spins", "energy_meV_per_magnetic_atom": 0}, {"order": "spins opposed in half of the Eu–Eu pairs at 4.35 Å, all at 6.15 Å and all at 7.34 Å", "energy_meV_per_magnetic_atom": 0.4}]}, "ground_state": {"method": "r²SCAN", "program": "dft", "energy_above_hull_meV_per_atom": 23}, "notes_on_the_results": {"notes": ["By their coarse meshes of k-points, the list's energies can be several meV off.", "The magnetic order is undecided, since the lowest states are too close to rank with confidence. One of them has a net moment of 7.0 μB per formula unit, and the values are for another. Spins are opposed in all of the Eu–Eu pairs at 4.35 Å and in none at 6.15 Å. The spins form alternating (110) layers, 3.1 Å apart. The pairs that Br bridges at over 140° are Eu–Br–Eu at 6.15 Å (142°) and 7.34 Å (180°), all parallel.", "This is the lowest state found from six collinear starts. The list's distances and energies, per Eu, are from rougher runs with fewer k-points, on the structure relaxed from parallel spins. With the full k-points, and relaxed only where that promised a gain, this state lies 0.9 meV per Eu below parallel spins. Relaxing this order promised next to no gain, so its structure is the one to which the parallel start relaxed. The gap depends on the order: in r²SCAN and on the same k-points, another state, with a net moment of 7.0 μB per formula unit, has a gap that is 0.08 eV narrower. The list leaves out further states, from +0.6 up."]}}